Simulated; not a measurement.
{"formula": "LaCoH4", "space_group": "Cmcm", "property": "relaxed structure and formation energy", "method": {"name": "r²SCAN", "program": "dft", "known_error": "On compounds other than oxides and halides in our tests, it missed measured formation enthalpies by 0.06 eV per atom and volumes by 1.6% on average. Its competing phases and elements may have used any of our builds. Put on one zero, their energies agreed within 0.13 meV per atom in nine of ten, but about one magnetic run in fifty ended in another state."}, "notes": ["A learned potential took the relaxation's first steps, and DFT finished it. No distortion of lower symmetry was looked for, except any that an order of spins or orbitals brings, so the crystal may be unstable against one.", "The hull is built from a list of measured and predicted phases of these elements, in the same method. Most of those were relaxed by a learned potential and then loosely by DFT, which in a few left the potential's cell as it was.", "In our tests the cohesive energies of 22 transition metals missed by 0.4 eV per atom on average, and a compound carries its elements' errors in proportion.", "The formation energy leaves out zero-point energy, which matters with so much hydrogen.", "A label such as H1 counts that element's sites, in the structure's order.", "Our list of phases has no other structure of this formula, so none was compared.", "Its gap is called direct or indirect in the zone of the magnetic cell, which is twice as large as the crystal's primitive cell and folds its bands.", "r²SCAN can choose the wrong magnetic order, or give one to a crystal that really has none."], "caution": "Some of these results are doubtful; see the notes after them.", "values": {"formation_energy_eV_per_atom": -0.548, "energy_above_hull_meV_per_atom": 0, "cohesive_energy_eV_per_atom": 3.55, "band_gap_eV": 0.72, "gap_is_direct": false, "least_direct_gap_eV": 1.03, "density_g_per_cm3": 5.83, "volume_Å3_per_atom": 9.59, "magnetic_order": "antiferromagnetic", "kind_of_order_is_decided_in_this_method": true, "net_moment_μB_per_formula_unit": 0.0, "dimensions_of_bonding": 3, "is_polar": false, "nearest_neighbours_Å": {"Co–H": 1.66, "La–H": 2.42}, "neighbours": {"La": "13 H at 2.42 to 2.78 Å, 7 Co (4 at 3.17, 2 at 3.32 and 1 at 3.33 Å) and 2 La at 3.80 Å", "Co": "6 H (2 at 1.66, 2 at 1.69 and 2 at 1.90 Å) and 7 La (4 at 3.17, 2 at 3.32 and 1 at 3.33 Å) [CoH₆ octahedron, uneven bonds, angles 87 to 96°]", "H1": "2 Co at 1.69 Å (180° apart) and 4 La at 2.78 Å", "H2": "2 Co at 1.90 Å (177° apart) and 3 La (2 at 2.55 and 1 at 2.67 Å)", "H3": "1 Co at 1.66 Å and 3 La (2 at 2.42 and 1 at 2.46 Å)"}, "shortest_distances_of_other_pairs_Å": {"Co–Co": 3.37}, "lowest_mixture_of_other_formulas": [{"formula": "LaCoH6", "space_group": "R-3m", "share_of_atoms": 0.444, "formation_energy_eV_per_atom": -0.468, "structure_is_from": "Alexandria"}, {"formula": "LaH3", "space_group": "P6_3cm", "share_of_atoms": 0.444, "formation_energy_eV_per_atom": -0.683, "structure_is_by_analogy": true}, {"formula": "Co", "share_of_atoms": 0.111}], "energy_above_that_mixture_meV_per_atom": -37}, "structure": {"cell": {"a": 3.796, "b": 12.113, "c": 5.003}, "sites": [["La", "4c", 0, 0.3683, 0.25], ["Co", "4c", 0, 0.0934, 0.25], ["H", "4a", 0, 0, 0], ["H", "4c", 0, 0.5888, 0.25], ["H", "8f", 0, 0.1899, 0.0145]], "relaxed_in": "r²SCAN", "before_relaxation": {"source": "a calculated one from the Alexandria database", "space_group": "Cmcm", "cell": {"a": 3.793, "b": 11.977, "c": 4.925}, "sites": [["La", "4c", 0, 0.3699, 0.25], ["Co", "4c", 0, 0.094, 0.25], ["H", "4a", 0, 0, 0], ["H", "4c", 0, 0.5886, 0.25], ["H", "8f", 0, 0.1891, 0.0182]]}}, "notes_on_the_results": {"notes": ["Through its 13 H, La shares faces with 4 La and 6 Co, edges with 4 La and 1 Co, and corners with 6 La. Through its 6 H, Co shares faces with 6 La, an edge with 1 La, and corners with 4 Co (Co–H–Co 177 to 180°).", "The formation energy is relative to double hcp La, ferromagnetic fcc Co (lower in r²SCAN than its usual form) and H₂ molecules.", "The relaxed crystal is itself among the listed phases, one from Alexandria.", "In its magnetic order, a distortion strains the crystal by up to 0.4% and shifts atoms by up to 0.01 Å, which is averaged out in the structure that is given.", "Without a U, the gap in r²SCAN of a compound with moments on an open d shell can be several times too narrow."]}, "run_times": {"relaxation_and_ground_state": ["The learned potential PET-OMat, first guess at the structure, which DFT may not use (12 atoms): 11 s on 4 vCPUs (Intel Xeon).", "r²SCAN single point, 11 runs: from 6 s (12 atoms, 270 k-points, light settings) to 3.5 min (24 atoms, 192 k-points, spin-polarised, light settings) on 4 vCPUs, summing to 6.2 min.", "r²SCAN single point, 7 runs (spin-polarised): from 8 s (24 atoms, 210 k-points, light settings) to 18 s (12 atoms, 756 k-points) on 16 vCPUs, summing to 76 s.", "r²SCAN relaxation (12 atoms, 320 k-points, spin-polarised, 8 steps): 53 s on 4 vCPUs (Intel Xeon 6975P-C).", "r²SCAN relaxation (12 atoms, 756 k-points, spin-polarised, 4 steps): 20 s on 16 vCPUs (Intel Xeon).", "r²SCAN relaxation (24 atoms, 84 k-points, spin-polarised, 5 steps): 4 s on one H100 GPU.", "r²SCAN single point with band energies (24 atoms, 180 k-points, bands at 331 k-points, spin-polarised): 4 s on one H100 GPU.", "r²SCAN single point with band energies (24 atoms, 180 k-points, bands at 59 k-points, spin-polarised): 26 s on 16 vCPUs (AMD EPYC).", "Together these used 62 vCPU-minutes and 8 s of an H100."]}}